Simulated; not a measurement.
{"formula": "Sr2Au4ZnGe3", "space_group": "P-4m2", "property": "orbital make-up of the electronic states", "method": {"name": "r²SCAN, with Löwdin's projections of the states", "program": "our DFT code", "known_error": "In our tests on 61 crystals, our DFT code and VASP agreed within 0.05 eV on a centre and 1 point on a share nine times in ten, but another choice of orbitals often changes a share by 10 to 60% of itself, and typically moves a centre by 0.1 eV, or by 0.3 for an early metal's d and 0.7 for a metal's p."}, "notes": ["Our DFT code projects the states on free atoms' orbitals, made orthogonal by Löwdin's method, and our own script averages over energy, so counts and shares are approximate.", "A shell's centre is the mean energy of the middle 80% of its filled states, over all its element's atoms, and its marks are the means around their 10% and 90% points. Its count includes its share of the bonds, so a formally empty shell has one too.", "In our tests against measurement (in arXiv:1505.05245 and arXiv:2007.11150), r²SCAN put the d states of Zn and Cd 1.6 to 3.2 eV too high.", "Energies are from the Fermi level, and states are counted down to −12 eV, or −17 for Zn 3d, Ge 4s and Ge 4p. A shell may have gaps between its marks, so its centre is a mean and needn't be a level. Weight in a distant band can pull a mark far out, and the centre too.", "Densities of states are of both spins, and are converged to about 5%, except beside narrow peaks and in dips. Those at the Fermi level are averaged over about 0.1 eV, so beside a steep edge they take in its tail.", "The rest of the states lies in shells that aren't named, such as most elements' outer s, or in no orbital, as between the atoms. Most metals' empty p shells aren't projected on, so their neighbours' counts and shares take in part of that weight.", "The empty d shell of Sr is projected on for the shares, and not for the counts.", "The d shell of Sr is wide enough to take in part of the neighbours' states, so its weight at the Fermi level can be too high.", "These states are calculated without spin–orbit coupling, which would split Au 5d."], "structure": {"cell": {"a": 4.497, "c": 10.518}, "sites": [["Sr", "2g", 0, 0.5, 0.2471], ["Au", "1a", 0, 0, 0], ["Au", "1b", 0.5, 0.5, 0], ["Au", "2g", 0, 0.5, 0.6256], ["Zn", "1c", 0.5, 0.5, 0.5], ["Ge", "1d", 0, 0, 0.5], ["Ge", "2g", 0, 0.5, 0.8683]], "relaxed_in": "r²SCAN", "starting_structure": "a calculated one from the Alexandria database"}, "values": {"filled_shells": {"Au 5d": {"electrons_per_atom": 9.7, "centre_eV": -5.11, "lower_mark_eV": -6.3, "upper_mark_eV": -3.6}, "Zn 3d": {"electrons_per_atom": 10.0, "centre_eV": -7.68, "lower_mark_eV": -7.8, "upper_mark_eV": -6.8}, "Ge 4s": {"electrons_per_atom": 1.7, "centre_eV": -8.66, "lower_mark_eV": -10.4, "upper_mark_eV": -2.4}, "Ge 4p": {"electrons_per_atom": 3.4, "centre_eV": -3.18, "lower_mark_eV": -6.4, "upper_mark_eV": -0.5}}, "states_at_the_fermi_level_per_eV_per_atom": 0.42, "mean_states_per_eV_per_atom_in_ranges_from_the_fermi_level": {"−1.5 to 0 eV": 0.41, "−0.3 to 0 eV": 0.4, "0 to 0.3 eV": 0.38, "0 to 1.5 eV": 0.32}, "shares_at_the_fermi_level_percent": {"Ge 4p": 37, "Sr 4d": 26, "Au 5d": 12, "Ge 4s": 4, "the rest": 21}, "states_at_the_fermi_level_per_eV_per_atom_of_its_element": {"Sr 4d": 0.54, "Au 5d": 0.12, "Zn 3d": 0.006, "Ge 4s": 0.056, "Ge 4p": 0.52}}, "ground_state": {"method": "r²SCAN", "program": "our DFT code", "energy_above_hull_meV_per_atom": 2, "magnetic_order": "none"}, "notes_on_the_results": {"notes": ["Within 1.5 eV of the Fermi level the density of states, per eV and atom and averaged over about 0.1 eV, is highest (0.47) at −0.90 eV. Within 1.5 eV of the Fermi level it is lowest (0.26) at +1.30 eV."]}, "run_times": {"this_property": ["Our DFT code, r²SCAN single point with density of states, 2 runs (10 atoms, 256 k-points, 1,575-point k-mesh for the density of states): 33 to 38 s each on 16 vCPUs (AMD EPYC).", "Of these, the runs added for the analysis of the shells (methods run: r²SCAN) used 8.8 vCPU-minutes.", "Of these, the runs added for the analysis of the Fermi level (methods run: r²SCAN) used 10 vCPU-minutes.", "A calculation may also rest on runs that weren't added for it."]}}